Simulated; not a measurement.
{"formula": "TlAlW2O8", "space_group": "P-3m1", "property": "band gap", "method": {"name": "HSE06, without phonons or spin–orbit coupling, but for the values that name the coupling", "program": "dft"}, "notes": ["HSE06's band edges were sought on its k-mesh, at points where the ground state's bands lie at or near their edges, and where its own levels pointed to a narrower gap. So a place that symmetry doesn't fix is usually taken from those bands, and is only rough.", "The change that spin–orbit coupling makes to the gap is from HSE06 made self-consistent with it.", "Coordinates of k are in the reciprocal axes of the conventional cell."], "structure": {"cell": {"a": 5.582, "c": 7.377}, "sites": [["Tl", "1a", 0, 0, 0], ["Al", "1b", 0, 0, 0.5], ["W", "2d", "1/3", "2/3", 0.2743], ["O", "2d", "1/3", "2/3", 0.0382], ["O", "6i", 0.1579, 0.8421, 0.35]], "relaxed_in": "r²SCAN", "starting_structure": "a calculated one from the Alexandria database"}, "values": {"band_gap_eV": 6.1, "gap_type": "indirect", "valence_top_at": "H", "conduction_bottom_at": "near k = (0.03, 0.11, 0.17)", "least_direct_gap_eV": 6.18, "least_direct_gap_at": "L", "band_gap_with_spin_orbit_eV": 5.94, "least_direct_gap_with_spin_orbit_eV": 6.04}, "ground_state": {"method": "r²SCAN", "program": "dft", "energy_above_hull_meV_per_atom": 18, "band_gap_eV": 5.18, "band_gap_with_spin_orbit_eV": 5.04, "magnetic_order": "none"}, "notes_on_the_results": {"on_the_method": {"known_error": "In our tests on 35 oxides of early transition metals to which it gave over 4 eV, HSE06's gap was always wider than the measured one, mostly an edge of absorption, by 1.0 eV on average."}}, "run_times": {"this_property": ["HSE06 single point with band energies, 2 runs (12 atoms): 14 s (36 k-points, bands at 5 k-points) and 15 s (18 k-points, bands at 3 k-points) on 16 vCPUs (Intel Xeon).", "HSE06+SOC single point with band energies (12 atoms, 18 k-points, bands at 3 k-points): 77 s on 16 vCPUs (Intel Xeon).", "Together these used 28 vCPU-minutes."]}}